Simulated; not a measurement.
{"material": "amorphous Sb₅₂Te₄₈", "family": "selector and phase-change alloys", "design": {"base": "Sb", "second": "Te", "second_percent": 48, "third": null, "third_percent": 0, "fourth": null, "fourth_percent": 0}, "nominal_atomic_percent": {"Sb": 52.0, "Te": 48.0}, "method": "A learned potential (a NEP) cooled 6 melts of about 100 atoms (starting temperature 1200 K) at 2.1 to 6.3 K/ps, under 0.3 GPa, and another, PET-MAD, annealed them. r²SCAN+rVV10 then relaxed each glass's atoms and volume at 0 K. The melts were cooled under a load, which was chosen to bring six trial glasses near their measured densities. So fast a quench leaves more disorder than a real glass has, and the composition may really crystallise or unmix. The cells were relaxed in r²SCAN+rVV10 at one k-point, without spin, first by VASP and then more tightly by our DFT code, which moved a cell's atoms by up to 1.37 Å. The density, the neighbours, the spectrum and HSE06's levels are our DFT code's, of the cells as it left them. The moduli, the formation energy and any dielectric constant are VASP's, of the cells as VASP had left them. A cell counts as relaxed if no force is over 0.15 eV/Å. A learned potential proposes how the ions follow a strain or a field, and directions in which it slides are pinned. That can leave one cell's modulus a fifth too high. The moduli are Voigt's averages, an upper bound. Neighbours are counted within 0.4 Å of the sum of their covalent radii but not across four-membered rings, and their means are over the atoms. The mean bond length averages each kind of bond's median. The formation energy is from the elements' crystals and molecules, whose runs had their own cutoff and k-meshes, with no correction. The electrons' responses are plain r²SCAN's. The spectrum is our DFT code's, of independent electrons on a 2×2×2 mesh, with the empty bands raised by HSE06's shift. Tauc's line is fitted where α is 100,000 to 400,000 per cm. The index is at 1550 nm, from that spectrum alone. The index leaves out the defects' absorption, below the Tauc gap or under 0.25 eV in r²SCAN. A nearly gapless cell's index can be a fifth from the others'. The gap between a cell's HSE06 levels is left out where its gap at Γ in r²SCAN+rVV10 is under 0.25 eV, as such a cell may have a lower state with spin. In plain r²SCAN the mean gap of the cells whose HSE06 gaps are given is 0.45 eV at Γ, but 0.20 eV on the spectrum's mesh, so a gap at Γ can overstate a cell's band gap.", "check_against_measurements": {"summary": "Against measurements on chalcogenide films and glasses, this method's mean error, and its root-mean-square error in a change, were: density 3% low and 4% (32 cases, and 1 with no value); Young's modulus 14% low and 20% (32 cases); index 7% high and 11% (18 cases); dielectric constant κ 4% high and 24% (8 cases, and 2 with no value); Tauc gap 22% low and 29% (27 cases). Over amorphous materials of all sorts, they were 1% high and 2% for 50 bond lengths, and 1% high and 13% for 53 coordination numbers. Between like materials the Tauc gap did no better than predicting no change. There were too few cases to judge dielectric constant κ. No formation energy or thermal conductivity was compared. The check didn't have our DFT code's relaxation, spectra and levels, so the errors with those are untested.", "properties": {"density": {"bar": "met", "least_change_taken_as_resolved": "10%"}, "Young's modulus": {"bar": "missed, with an error in a change of 20%, against a bar of 13% and 44% for predicting no change", "least_change_taken_as_resolved": "22%"}, "refractive index": {"bar": "missed, with an error in a change of 11%, against a bar of 3.5% and 22% for predicting no change", "least_change_taken_as_resolved": "13%"}, "mean bond length": {"bar": "missed, with an error in a change of 2.7% among films, against a bar of 2% and 22% for predicting no change", "least_change_taken_as_resolved": "4%"}, "mean coordination number": {"bar": "missed, with an error in a change of 13% (15% among films), against a bar of 10% and 69% for predicting no change", "least_change_taken_as_resolved": "17%"}}, "failed": {"Tauc gap, between like materials": "an error in a change of 29%, against a bar of 9% and 24% for predicting no change"}}, "density_g_per_cm3": {"mean": 5.972, "standard_error": 0.043, "cells": 6}, "youngs_modulus_gpa": null, "refractive_index": {"mean": 5.414, "standard_error": 0.102, "cells": 6}, "tauc_gap_ev": {"mean": 0.433, "standard_error": 0.062, "cells": 6}, "mean_coordination": {"mean": 2.723, "standard_error": 0.028, "cells": 6}, "mean_bond_length_angstrom": {"mean": 2.895, "standard_error": 0.003, "cells": 6}, "formation_energy_ev_per_atom": {"mean": 0.03, "standard_error": 0.003, "cells": 6}, "reuss_lower_bound_on_youngs_modulus_gpa": null, "neighbours": {"Sb": {"Sb": {"number": 1.25, "median_distance_angstrom": 2.922}, "Te": {"number": 1.968, "median_distance_angstrom": 2.887}}, "Te": {"Sb": {"number": 2.132, "median_distance_angstrom": 2.887}, "Te": {"number": 0.056, "median_distance_angstrom": 2.899}}}, "spectrum": {"note": "Near and below the gap it includes the defect states that so fast a quench leaves. There one cell's transition can dominate, and so coarse a mesh can exaggerate it. Points that those lowest transitions dominate are left out.", "photon_energy_ev": [0.9, 1.4, 1.9, 2.4, 2.9, 3.4], "epsilon_2": [12.256, 19.588, 24.549, 25.208, 21.61, 17.303]}, "each_cells_hse06_gap_between_levels_at_gamma_ev": [null, 0.54, 0.578, 0.471, 0.757, 0.846], "hse06_shift_of_the_spectrum_ev": 0.222, "each_cells_refractive_index": [5.717, 5.21, 5.571, 5.48, 5.031, 5.517], "notes_on_the_results": {"why_null": "Values of youngs_modulus_gpa and reuss_lower_bound_on_youngs_modulus_gpa that aren't known to be sound are left out.", "remarks": ["6 of the 6 melts showed Bragg peaks at first, and ended amorphous only when cooled again, faster.", "Cell 1 gave no response to a field. As VASP had left it, its gap in r²SCAN is under 0.25 eV, which is too narrow for a finite field.", "Cell 2 gave no response to a field. As VASP had left it, its Born charges missed their sum rule by over 0.1 e an atom, as a stalled run's can, and it is left out.", "Cell 3 gave no response to a field. As VASP had left it, its gap in r²SCAN is under 0.25 eV, which is too narrow for a finite field.", "Cell 4 gave no response to a field. As VASP had left it, its gap in r²SCAN is under 0.25 eV, which is too narrow for a finite field.", "Cell 4 gave no elastic constants. They came out unstable, which this method's noise can cause.", "HSE06's highest filled and lowest empty levels at Γ may be a defect's.", "HSE06's shift is how much further apart it puts the six levels on each side of the gap, on average, than r²SCAN does.", "Tauc's line is fitted to the cells' mean r²SCAN spectrum of independent electrons, raised by HSE06's shift, where α is 100,000 to 400,000 cm⁻¹.", "The cells that have a spectrum have a mean density of 5.972 g/cm³.", "These cells' mean spectrum absorbs at the index's wavelength (α is about 80,000 cm⁻¹), so that figure is the real part."]}, "run_times": ["melt and quench on a learned NEP in LAMMPS, and an anneal on PET-MAD-S 1.6, 6 runs (100 atoms): 1,256 to 1,446 s each on 4 vCPUs (AMD EPYC, Intel Xeon).", "r²SCAN+rVV10 relaxation in our DFT code, 6 runs (100 atoms): 59 to 474 s each on 8 vCPUs (AMD EPYC, Intel Xeon).", "r²SCAN optical spectrum and HSE06 levels in our DFT code, 6 runs (100 atoms): 127 to 314 s each on 16 vCPUs (AMD EPYC, Intel Xeon)."]}